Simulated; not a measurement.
{"formula": "GaP", "space_group": "F-43m", "property": "a dopant's or impurity's charge states, levels and formation energy", "of": {"defect": "C on P's site"}, "series": ["Guests on P's site in GaP (F-43m)", "C on P's site in different crystals"], "results": {"r²SCAN": {"method": {"name": "r²SCAN supercell at one k-point, searched from several starting structures in PBEsol, corrected for its size, and set against HSE06's band edges, with the energies of the states that are stable or nearly so from a larger supercell of 128 atoms", "program": "VASP 6.6.1 for the supercells and the alignment of the band edges, and our DFT code for the host's permittivities, gap in HSE06 and competing phases, with our own scripts for the search, the relaxations and the size correction", "known_error": "As it's run here, 23 levels of single acceptors were 0.20 eV from measured ones on average, or 48% of their mean depth, and mostly too deep. It gave no value for 1 more, which may be the harder ones. The tests of the method as it's run here weren't blind: the calculation, and our rules for which values count, were refined after results on those cases had been seen, though nothing was fitted to them. With earlier builds and no larger supercell, a blind test missed our pass mark on 15 acceptors, whose depths were 0.20 eV from measured ones on average (75% of the mean depth), and mostly too large. Formation energies were checked only for 8 interstitial 3d metals in Si, and were 0.43 eV (16%) from measured ones on average, and mostly too low.", "formation_energies": "They are VASP's, all shifted by under 0.01 eV, which is our DFT code's difference from it on single points at a charge of −1, each with its own elements. That is because VASP's PAW files here are lighter."}, "values": {"host_band_gap_in_HSE06_eV": 2.26, "stable_charges": [0, -1], "transition_levels": [{"charges": "0/-1", "rests_on": "a hydrogen-like model with r²SCAN's band mass", "above_valence_band_eV": 0.06, "below_conduction_band_eV": 2.2, "kind": "shallow acceptor"}], "formation_energy_with_fermi_level_at_valence_band_top_eV": {"0": 2.27, "-1": 2.33}, "formation_energy_with_fermi_level_in_mid_gap_eV": 1.2, "growth_for_these_energies": {"favours_the_defect": "most", "chemical_potentials_from_elements_at_0_K_eV": {"C": 0.0, "P": -1.05}, "in_equilibrium_with": ["elemental C", "elemental Ga"]}}, "bader_charges": {"method": "Bader's partition of r²SCAN's density in our DFT code, on VASP's structures and spins, in units of e. They are usually much smaller than formal charges.", "by_the_cell's_charge": {"−1": {"guest": -1.45, "atom_that_it_replaces": -0.92, "nearest_neighbours": [{"element": "Ga", "count": 4, "mean_charge": 1.02, "in_the_perfect_crystal": 0.92}]}}}, "second_code": {"method": "Our DFT code repeated the stable states in r²SCAN as single points on VASP's structures and spins, with its own PAW files and its own energies of the elements. It then searched each for a lower electronic state, with the spin free and the atoms held. The structures, the band edges, any change in a larger supercell and any hydrogen-like estimate are taken from the first calculation, so those aren't checked.", "formation_energy_from_the_elements_in_mid_gap": {"VASP_eV": 2.26, "dft_eV": 2.25, "difference_as_percent": -0.1}, "search_by_charge": {"−1": "It found no state more than 0.05 eV lower."}}}, "HSE06": {"method": {"name": "HSE06 supercell at one k-point, with the atoms relaxed from where r²SCAN left them after a search in PBEsol, and corrected for its size, with r²SCAN's changes of energy in a larger supercell of 128 atoms", "program": "Our DFT code, after the semilocal runs in VASP 6.6.1, with our own scripts for the search, the relaxations and the size correction", "known_error": "As it's run here, 22 levels of single acceptors were 0.12 eV from measured ones on average, or 29% of their mean depth. It gave no value for 2 more, which may be the harder ones. The tests of the method as it's run here weren't blind: the calculation, and our rules for which values count, were refined after results on those cases had been seen, though nothing was fitted to them."}, "values": {"host_band_gap_eV": 2.26, "stable_charges": [0, -1], "transition_levels": [{"charges": "0/-1", "rests_on": "a hydrogen-like model with r²SCAN's band mass", "above_valence_band_eV": 0.06, "below_conduction_band_eV": 2.2, "kind": "shallow acceptor"}]}}, "DD-RSH-CAM": {"method": {"name": "DD-RSH-CAM supercell at one k-point, with the atoms relaxed from where r²SCAN left them after a search in PBEsol, and corrected for its size, with r²SCAN's changes of energy in a larger supercell of 128 atoms", "program": "Our DFT code, after the semilocal runs in VASP 6.6.1, with our own scripts for the search, the relaxations and the size correction", "known_error": "As it's run here, 20 levels of single acceptors were 0.53 eV from measured ones on average, or 122% of their mean depth, and mostly too deep. We count that as a miss. It gave no value for 4 more, which may be the harder ones. The tests of the method as it's run here weren't blind: the calculation, and our rules for which values count, were refined after results on those cases had been seen, though nothing was fitted to them."}, "values": {"host_band_gap_eV": 2.31, "stable_charges": [0, -1], "transition_levels": [{"charges": "0/-1", "rests_on": "a hydrogen-like model with r²SCAN's band mass", "above_valence_band_eV": 0.06, "below_conduction_band_eV": 2.25, "kind": "shallow acceptor"}]}}}, "agreement": "The functionals r²SCAN, HSE06 and DD-RSH-CAM agree that this defect can turn negative (an acceptor level), and that it is stable at a charge of 0 and −1. A level counts here however deep it is, and needn't dope the crystal. The one level that can be compared is (0/−1): r²SCAN, HSE06 and DD-RSH-CAM make it shallow by the same hydrogen-like model, and differ by under 1% of the gap. These results aren't independent: the hybrids start from r²SCAN's structures and spins, or from each other's, and try no other charge, and r²SCAN takes HSE06's band edges.", "formation_energy_from_the_elements_in_mid_gap": {"about": "The guest comes from its element at 0 K, and any atom that it replaces returns to its own, so no compound limits their chemical potentials. The Fermi level is in the middle of HSE06's gap, and each method has its own lowest charge there. The elements have r²SCAN's structures and magnetic orders in each method, but for weak moments and moves worth under 0.05 eV, and any change that r²SCAN found in a larger supercell is added in each. Unless it's noted otherwise, the r²SCAN and rev-vdW-DF2 values are VASP's, shifted by our DFT code's difference from it on single points in r²SCAN. The HSE06 value comes from the same code and supercells as its levels, with no dispersion forces. The rev-vdW-DF2 value comes from single points in VASP on r²SCAN's structures and spins, at each charge within 0.5 eV of the lowest in r²SCAN. HSE06's and rev-vdW-DF2's formation energies haven't been checked against measurements.", "r²SCAN": {"program": "VASP, shifted towards our DFT code", "charge": -1, "energy_eV": 2.25}, "HSE06": {"program": "our DFT code", "charge": -1, "energy_eV": 2.32, "by_charge_with_fermi_level_at_valence_band_top_eV": {"−1": 3.45}}, "rev-vdW-DF2": {"program": "VASP, shifted towards our DFT code", "charge": -1, "energy_eV": 1.91}, "agreement": {"on_the_sign": "they agree", "spread_eV": 0.41, "spread_as_percent_of_the_mean_size": 19}}, "explaining_quantities": {"about": "These are for the first supercell, and the charges that came out stable, except those whose energy is only an estimate. Each functional relaxes from the last one's structure, and stops once it's predicted to gain under 8 meV more (16 in r²SCAN, after its first step), so distances may be a few hundredths of an Å off its own minimum, or still the last one's. One k-point can split bonds that should be equal, by as much as 6% for a soft centre in a narrow gap, and so a splitting of that size doesn't show a real distortion. A guest's move off its site may be false too. Orbitals are Kohn–Sham ones at the supercell's one k-point, which misses the band edges, and count from that functional's own valence-band top with no correction for the cell's charge, so they aren't transition levels. The nearest atoms needn't all be bonded.", "host_band_edges_on_r²SCAN's_structure_with_the_mean_potentials_aligned": {"r²SCAN": {"valence_band_top_eV": 0.0, "conduction_band_bottom_eV": 1.85}, "HSE06": {"valence_band_top_eV": -0.25, "conduction_band_bottom_eV": 2.01}}, "host_static_permittivity_in_r²SCAN_principal_values": [11.4, 11.4, 11.4], "r²SCAN": {"moments_and_shares": "within VASP's atomic spheres", "nearest_atoms_of_the_replaced_atom_Å": {"Ga": [2.36, 2.36, 2.36, 2.36]}, "by_charge": {"-1": {"nearest_atoms_Å": {"Ga": [2.05, 2.05, 2.05, 2.05]}, "guest_off_its_site_Å": 0.01, "largest_move_of_a_host_atom_Å": 0.32, "the_cell's_moment_μB": 0, "highest_filled_orbital": {"eV": -0.03, "percent_on_the_guest": 3}, "lowest_empty_orbital": {"eV": 2.3, "percent_on_the_guest": 1}}}}, "HSE06": {"moments_and_shares": "Hirshfeld's and Voronoi's, in our DFT code", "nearest_atoms_of_the_replaced_atom_Å": {"Ga": [2.36, 2.36, 2.36, 2.36]}, "by_charge": {"-1": {"nearest_atoms_Å": {"Ga": [2.04, 2.04, 2.05, 2.05]}, "guest_off_its_site_Å": 0.01, "largest_move_of_a_host_atom_Å": 0.32, "the_cell's_moment_μB": 0, "highest_filled_orbital": {"eV": -0.1, "percent_on_the_guest": 3}, "lowest_empty_orbital": {"eV": 2.73, "percent_on_the_guest": 1}}}}, "DD-RSH-CAM": {"moments_and_shares": "Hirshfeld's and Voronoi's, in our DFT code", "nearest_atoms_of_the_replaced_atom_Å": {"Ga": [2.36, 2.36, 2.36, 2.36]}, "by_charge": {"-1": {"nearest_atoms_Å": {"Ga": [2.04, 2.04, 2.05, 2.05]}, "guest_off_its_site_Å": 0.01, "largest_move_of_a_host_atom_Å": 0.32, "the_cell's_moment_μB": 0, "highest_filled_orbital": {"eV": -0.09, "percent_on_the_guest": 3}, "lowest_empty_orbital": {"eV": 2.79, "percent_on_the_guest": 1}}}}}, "structure": {"host": {"relaxed_in": "r²SCAN", "relaxed_by": "our DFT code", "cell": {"a": 5.452}, "sites": [["Ga", "4a", 0, 0, 0], ["P", "4c", 0.25, 0.25, 0.25]], "starting_structure": "a measured one from the Crystallography Open Database"}, "defect_in_r²SCAN": {"supercell_vectors_Å": [[-8.178, 0.0, 8.178], [0.0, 8.178, 8.178], [-8.178, 8.178, 0.0]], "the_16_nearest_atoms_from_the_guest_by_charge_Å": {"-1": [["Ga", -1.18, 1.18, 1.19], ["Ga", 1.19, 1.18, -1.18], ["Ga", -1.18, -1.19, -1.18], ["Ga", 1.18, -1.19, 1.18], ["P", -2.69, 2.68, 0.02], ["P", 0.02, 2.68, -2.69], ["P", 2.69, 2.68, -0.01], ["P", -0.01, 2.68, 2.69], ["P", -2.69, -0.02, -2.69], ["P", 2.69, -0.01, -2.69], ["P", -2.69, 0.0, 2.69], ["P", 2.69, -0.02, 2.69], ["P", 0.0, -2.7, -2.69], ["P", -2.69, -2.7, 0.0], ["P", 2.69, -2.7, 0.01], ["P", 0.01, -2.7, 2.69]]}}}, "notes": {"on all the methods": ["Charges from +1 to −1 were calculated, in a supercell of 54 atoms whose images lie 11.6 Å apart. There, at one mean-value k-point, away from Γ, VASP relaxed 16 defect structures with PBEsol, and then, with r²SCAN, the best at each charge that the defect held. A relaxation stops, often at its first step in the second functional, once it is predicted to gain under 4 meV more in the first or 8 meV in the second (16 after its first step), and that gain is counted. One that runs out of steps may have up to 50 meV left. The size correction (after Kumagai and Oba) uses a static permittivity of 11.4. Of the structures in PBEsol, 4 began from random distortions, at a charge of −1. Where PBEsol left other forms near the best there, the lowest few were relaxed in r²SCAN too. Last, one in PBEsol began from the best structure of a nearby charge. That stage found no clearly lower state that is counted.", "Only the nearest neighbours are listed, so longer bonds may be left out.", "Every value leaves out spin–orbit coupling, which in r²SCAN narrows the host's gap by 0.03 eV (1%).", "The host was relaxed with its symmetry kept. On a coarser k-mesh that both codes took, VASP's gap with the supercell's PAW files differs from our DFT code's in HSE06 by +0.000 eV (+0.0%), and in DD-RSH-CAM by +0.011 eV (+0.5%).", "DD-RSH-CAM's share of exact exchange comes from the electronic permittivity in r²SCAN, and wasn't made self-consistent. Fitted to the screening in the random-phase approximation on r²SCAN's bands, its inverse range is 1.25 Å⁻¹.", "The search can still miss a lower structure. In 91 settled defects of a random sample, twelve further random starting structures at each charge that they held lowered the least energy at some Fermi level by over 0.1 eV in 11, in r²SCAN's first supercell. The median of those falls was 0.4 eV (17% of the gap), and the largest 1.9 eV. Counting unstable charges too, 27 of 424 states fell by over 0.1 eV. This record's values include no such further random structures.", "To scale any error here, 0.1 eV is 4.4% of this crystal's gap in HSE06. The tests and other runs of ours that the methods' notes cite mostly used earlier builds of the programs."], "on r²SCAN": ["Aligned by the mean electrostatic potential, HSE06's valence-band top lies 0.25 eV below r²SCAN's, and its conduction-band bottom 0.16 eV above r²SCAN's, whose gap is 1.85 eV with the supercell's settings. Unless it is said below, a deep level stays put while those edges move, so its depth changes by that edge's shift.", "With r²SCAN, VASP also relaxed the states that are stable or nearly so in a larger supercell, of 128 atoms whose images lie 15.4 Å apart, and corrected them likewise. That changed their energies by −0.08 eV at −1. The results include those changes, while the structures are the first cell's. Any other charge takes the change of the nearest one that was repeated. Counting from the valence-band top, the first cell alone gave (0/−1) shallow, about 0.059 eV from the valence-band top by a hydrogen-like model.", "The level (0/−1) is shallow: no deeper state of its hole was found by a search that began in PBEsol, and a hydrogen-like model with a calculated band mass of 0.56 free-electron masses binds it by roughly 0.059 eV.", "At a charge of −1, it has 4 Ga at 2.05 Å, where P had 4 Ga at 2.36 Å.", "With the Fermi level at the valence-band top, the formation energy is 3.82 eV at a charge of +1. By these runs that charge is never stable, and in a larger cell the defect may not keep it.", "The chemical potentials rest on energies at 0 K in r²SCAN, by our DFT code, of the elements, the host and any competing phases, each relaxed within its symmetry and searched for lower magnetic states in small cells. Those phases were picked from lists of known and predicted crystals by earlier calculations and learned potentials' estimates, so one may have been missed. Unmeasured cells that seem to be only the host with a little of the guest weren't counted."], "on HSE06": ["Our DFT code then relaxed the perfect cell and four of the defect's structures in HSE06, on the same lattice. The perfect cell's atoms hardly moved. The valence-band top is the perfect cell's highest level, moved by HSE06's step from its k-point to the true top, and the gap of 2.3 eV is HSE06's by our DFT code.", "At each structure's end our DFT code searched for a lower electronic state, with the net spin free. The atoms were held in that search, so it can miss a state that is lower only once they have moved. For the states that count it found none more than 0.03 eV lower.", "With r²SCAN, VASP also relaxed the states that are stable or nearly so in a larger supercell, of 128 atoms whose images lie 15.4 Å apart, and corrected them likewise. That changed their energies by −0.08 eV at −1. HSE06 wasn't run in that cell, and its energies at those charges are given the same changes. Any other charge takes the change of the nearest one that was repeated.", "As the Fermi level rises through the gap, the defect's charge goes from 0 to −1. (0/−1) is shallow: no deeper state of its hole was found, and a hydrogen-like model with a calculated band mass of 0.56 free-electron masses binds it by roughly 0.059 eV. No positive state was found to be stable in the gap.", "Counting from the valence-band top, the study from r²SCAN's energies, in the same gap, has (0/−1) shallow, about 0.059 eV from the valence-band top by a hydrogen-like model.", "At a charge of −1, it has 4 Ga at 2.05 Å, where P had 4 Ga at 2.36 Å.", "The defect's own relaxation in HSE06 gained 0.04 eV at +1, 0.04 eV at 0 and 0.01 eV at −1.", "These further numbers aren't settled. Another state at a charge of 0 isn't counted, since some of the charge is in a band. If it is counted, then by HSE06's own states, at +1, 0 and −1, (0/−1) lies 0.15 eV above the valence-band top. The energy of so spread a hole depends on the cell. At its one k-point, the perfect crystal's highest filled level lies 0.18 eV below the valence-band top, and the hole gains up to 0.12 eV by exchange with itself.", "A shallow level's depth isn't the hybrid's own, since the model takes the mass and permittivity that the study in r²SCAN used."], "on DD-RSH-CAM": ["Our DFT code then relaxed the perfect cell and four of the defect's structures in DD-RSH-CAM, on the same lattice. The perfect cell's atoms hardly moved. The valence-band top is the perfect cell's highest level, moved by DD-RSH-CAM's step from its k-point to the true top, and the gap of 2.3 eV is DD-RSH-CAM's by our DFT code. DD-RSH-CAM's share of exact exchange falls from 100% at short range to 11% at long range, which is the inverse of the crystal's electronic permittivity, and is half way between at 0.4 Å.", "At each structure's end our DFT code searched for a lower electronic state, with the net spin free. The atoms were held in that search, so it can miss a state that is lower only once they have moved. For the states that count it found none more than 0.03 eV lower.", "With r²SCAN, VASP also relaxed the states that are stable or nearly so in a larger supercell, of 128 atoms whose images lie 15.4 Å apart, and corrected them likewise. That changed their energies by −0.08 eV at −1. DD-RSH-CAM wasn't run in that cell, and its energies at those charges are given the same changes. Any other charge takes the change of the nearest one that was repeated.", "As the Fermi level rises through the gap, the defect's charge goes from 0 to −1. (0/−1) is shallow: no deeper state of its hole was found, and a hydrogen-like model with a calculated band mass of 0.56 free-electron masses binds it by roughly 0.059 eV. No positive state was found to be stable in the gap.", "Counting from the valence-band top, the study from r²SCAN's energies, in HSE06's gap of 2.3 eV, has (0/−1) shallow, about 0.059 eV from the valence-band top by a hydrogen-like model.", "At a charge of −1, it has 4 Ga at 2.04 Å, where P had 4 Ga at 2.36 Å.", "The defect's own relaxation in DD-RSH-CAM gained 0.02 eV at +1, 0.03 eV at 0 and 0.02 eV at −1.", "These further numbers aren't settled. Another state at a charge of 0 isn't counted, since some of the charge is in a band. If it is counted, then by DD-RSH-CAM's own states, at +1, 0 and −1, (0/−1) lies 0.25 eV above the valence-band top. The energy of so spread a hole depends on the cell. At its one k-point, the perfect crystal's highest filled level lies 0.17 eV below the valence-band top, and the hole gains up to 0.19 eV by exchange with itself.", "A shallow level's depth isn't the hybrid's own, since the model takes the mass and permittivity that the study in r²SCAN used."]}, "run_times": ["HSE06 single point, with a search for lower states, in our DFT code (54 atoms): 11 s on one H100.", "HSE06 relaxation, with a search for lower states, in our DFT code, 5 runs (54 atoms): 16 to 20 s each on one H100.", "HSE06 band edges of the host in our DFT code (2 atoms): 7 s on 16 vCPUs (AMD EPYC).", "DD-RSH-CAM single point, with a search for lower states, in our DFT code (54 atoms): 19 s on one H200.", "DD-RSH-CAM relaxation, with a search for lower states, in our DFT code, 4 runs (54 atoms): 13 to 33 s each on one H100.", "DD-RSH-CAM band edges of the host in our DFT code (2 atoms): 9 s on 16 vCPUs (AMD EPYC).", "DD-RSH-CAM relaxation, with a search for lower states, in our DFT code (54 atoms): 20 s on one H200.", "HSE06 single point of a reference in our DFT code, 2 runs (4 atoms): 16 s each on 8 vCPUs (AMD EPYC).", "r²SCAN single point, with a search for lower states, in our DFT code, 2 runs (54 atoms): 23 to 25 s each on 8 vCPUs (AMD EPYC).", "r²SCAN single point of a reference in our DFT code, 2 runs (4 atoms): 3 to 4 s each on 8 vCPUs (AMD EPYC)."]}